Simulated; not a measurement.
{"formula": "BaIrV2O8", "space_group": "P-3", "property": "magnetic ground state among collinear orders", "method": {"name": "r²SCAN", "program": "The DFT code, and the DFT code for spin–orbit coupling, in r²SCAN's locally collinear form", "known_error": "On insulators without a U in our tests, it told rightly whether a magnet has a net moment or is an antiferromagnet in 124 of 135, missed measured ordered moments by 0.4 μB on average, and gave an order to 9 of 22 that really have none. Its competing phases and elements may have used any of our builds. Put on one zero, their energies agreed within 0.13 meV per atom in nine of ten, but about one magnetic run in fifty ended in another state."}, "notes": ["The moments are spins alone, and a site's is that within a sphere whose radius is about 0.4 of its atom's shortest bond. That holds only a third to three quarters of a 4d or 5d ion's spin.", "A label such as O1 counts that element's sites, in the structure's order.", "The values with spin–orbit coupling rest on a further run, with no atom moved and the spins started along c. All the others leave it out.", "The ground state's two gaps alone don't show whether spin–orbit coupling has inverted the bands.", "The magnetic orders were compared without spin–orbit coupling, which is strong on Ir, and can change which is lowest."], "caution": "Some of these results are doubtful; see the notes after them.", "values": {"magnetic_order": "antiferromagnetic", "kind_of_order_is_decided_in_this_method": false, "net_moment_μB_per_formula_unit": 0.0, "site_moments_μB": {"Ir": [0.45, -0.45], "O1": [0.03, -0.03], "O2": [0.04, -0.04]}, "with_spin_orbit": {"sizes_of_spin_moments_μB": {"Ir": 0.03}}, "without_it_on_the_same_k_points": {"sizes_of_spin_moments_μB": {"Ir": 0.46}}, "list_of_orders": [{"order": "the ground state's order (spins opposed in none of the Ir–Ir pairs at 5.27 Å and all at 7.35 Å)", "energy_meV_per_magnetic_atom": -0.3}, {"order": "parallel spins", "energy_meV_per_magnetic_atom": 0}, {"order": "spins opposed in 2/3 of the Ir–Ir pairs at 5.27 Å and all at 7.35 Å", "energy_meV_per_magnetic_atom": 3.1}, {"order": "spins opposed in 2/3 of the Ir–Ir pairs at 5.27 Å and half at 7.35 Å", "energy_meV_per_magnetic_atom": 3.1}]}, "structure": {"cell": {"a": 5.269, "c": 7.353}, "sites": [["Ba", "1a", 0, 0, 0], ["Ir", "1b", 0, 0, 0.5], ["V", "2d", "1/3", "2/3", 0.2706], ["O", "2d", "1/3", "2/3", 0.0459], ["O", "6g", 0.0616, 0.3189, 0.3352]], "relaxed_in": "r²SCAN", "starting_structure": "a calculated one from the Alexandria database"}, "ground_state": {"method": "r²SCAN", "program": "The DFT code, and the DFT code for spin–orbit coupling, in r²SCAN's locally collinear form", "energy_above_hull_meV_per_atom": 59}, "notes_on_the_results": {"notes": ["By their coarse meshes of k-points, the list's energies can be several meV off.", "The magnetic order is undecided, since the lowest states are too close to rank with confidence. One of them has a net moment of 1.0 μB per formula unit, and the values are for another. Spins are parallel out to 5.27 Å, and opposed in all of the Ir–Ir pairs at 7.35 Å and in all at 9.05 Å. The spins form alternating (001) layers, 7.4 Å apart.", "This is the lowest state found from six collinear starts. The list's distances and energies, per Ir, are from rougher runs with fewer k-points, on the structure relaxed from parallel spins. With the full k-points, and relaxed only where that promised a gain, this state lies 0.3 meV per Ir below parallel spins. Relaxing this order promised next to no gain, so its structure is the one to which the parallel start relaxed. The list leaves out further states, from +3.2 up.", "Without a U, the gap in r²SCAN of a compound with moments on an open d shell can be several times too narrow.", "The two runs' gaps are 0.44 eV with the coupling and 0.19 eV without it. The gap with the coupling is given as it stands, so its difference from the ground state's own gap includes the change of PAW data.", "With spin–orbit coupling, Ir's spin density can point many ways within each atom, and r²SCAN has no unique form for that. The run with it takes the locally collinear form, which follows the spin's direction at each point. The gap and Ir's spin can depend strongly on that choice, and on the code. The projected form, which is the DFT code's default and takes only the spin along one axis, tends to give narrower gaps, and the multicollinear form wider ones. None is known to be the most accurate.", "The integral of the spin density's size, whatever its direction, is 1.00 μB per formula unit with the coupling and 1.10 without it."]}}